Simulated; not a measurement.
{"formula": "CaZr2F11", "space_group": "Ibam", "property": "magnetic moments under pressure", "method": {"name": "r²SCAN, from cells of slightly less and more volume with the shape and atoms relaxed, at 0 K", "program": "dft", "known_error": "In our tests of r²SCAN on three strongly magnetic metals, the net moment's fall with pressure was within 12% of the measured one in two of them, but three times too small in YFe₂, and in 29 crystals whose d ln m/d ln V was 1 or more, another meta-GGA found no magnetic order in half, and typically differed by a factor of two in the rest."}, "notes": ["The remaining notes are on the crystal's structure and ground state.", "r²SCAN can give a metal moments that are too large, or that the real one lacks, and can choose the wrong order."], "caution": "Some of these results are doubtful; see the notes after them.", "values": {"log_moment_slope_with_log_volume": 0.04, "hydrostatic_bulk_modulus_GPa": 57.5}, "structure": {"cell": {"a": 7.83, "b": 10.101, "c": 10.684}, "sites": [["Ca", "4a", 0, 0, 0.25], ["Zr", "8j", 0.137, 0.3197, 0], ["F", "4d", 0.5, 0, 0], ["F", "8j", 0.1268, 0.7172, 0], ["F", "16k", 0.1036, 0.182, 0.1365], ["F", "16k", 0.2347, 0.0788, 0.3676]], "relaxed_in": "r²SCAN", "starting_structure": "a calculated one from the Alexandria database"}, "ground_state": {"method": "r²SCAN", "program": "dft", "energy_above_hull_meV_per_atom": 98, "magnetic_order": "ferromagnetic", "kind_of_order_is_decided_in_this_method": false}, "notes_on_the_results": {"notes": ["With 2% less and more volume (steps of 0.02 in ln V), and the shape and atoms relaxed, in the same magnetic order, the pressure changes by +1.20 and −1.10 GPa, which is a bulk modulus of 57.5 GPa. Each 1% of volume changes a by 0.15%, b by 0.17% and c by 0.68%.", "The integral of the spin density's size, which is 0.08 μB per atom, changes by −0.07% when squeezed and by +0.08% when stretched, so d ln m/d ln V is 0.04. The net moment doesn't change.", "Its elastic constants didn't settle whether the structure is mechanically stable, and these results are for it with its symmetry kept.", "The remaining notes are on the crystal's structure and ground state.", "The magnetic order is undecided, since a rougher run with opposed spins, which are slight within the atomic spheres, ended near or below parallel spins and wasn't followed up.", "The ground state's Fermi level lies about 0.1 eV below a gap of about 6.6 eV, with 2 holes between them for every 28 atoms. The crystal's carriers and moments are those of holes in its anions' p bands. A functional without exact exchange spreads such holes too far, and so can a hybrid on the same symmetric structure. A real crystal would probably trap them, on single anions or in bonds between two, and not be a magnetic metal."]}, "run_times": {"this_property": ["r²SCAN relaxation in a fixed cell, 6 runs (28 atoms, 256 k-points, spin-polarised): from 69 s (2 steps) to 2.4 min (5 steps) on 16 vCPUs (Intel Xeon), summing to 11 min."]}}